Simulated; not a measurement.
{"formula": "Co3Ni", "space_group": "P2_1/m", "property": "relaxed structure and formation energy", "method": {"name": "r²SCAN", "program": "dft", "known_error": "On magnetic metals in our tests, it missed measured formation enthalpies by 0.08 eV per atom and volumes by 2% on average. Its competing phases and elements may have used one too. Put on one zero, their energies agreed within 0.13 meV per atom in nine of ten, but about one magnetic run in fifty ended in another state."}, "notes": ["A learned potential took the relaxation's first steps, and DFT finished it. No distortion of lower symmetry was looked for, except any that an order of spins or orbitals brings, so the crystal may be unstable against one.", "The hull is built from a list of measured and predicted phases of these elements, in the same method. Most of those were relaxed by a learned potential and then loosely by DFT, which in a few left the potential's cell as it was.", "In our tests the cohesive energies of 22 transition metals missed by 0.4 eV per atom on average, and a compound carries its elements' errors in proportion.", "The states at the Fermi level are averaged over about 0.1 eV.", "A label such as Co1 counts that element's sites, in the structure's order.", "The formation energy is relative to ferromagnetic fcc Co (lower in r²SCAN than its usual form) and ferromagnetic fcc Ni.", "r²SCAN puts the magnetic metals Cr, Fe and Co too low in energy beside many of their compounds, so one that has been made can seem unstable, most of all where that element is among its competing phases. In our tests, the formation energies of CoSb, Co₂P, Zr₂Co, HfCo₂, FeGe, FeSi and Cr₃Si lay about 0.1 to 0.2 eV per atom above measured ones, but those of Pt's alloys with Cr or Fe (CrPt₃, FePt, FePt₃ and Fe₃Pt) lay about as far below.", "r²SCAN can give a metal moments that are too large, or that the real one lacks, and can choose the wrong order."], "caution": "Some of these results are doubtful; see the notes after them.", "values": {"formation_energy_eV_per_atom": 0.0, "energy_above_hull_meV_per_atom": 21, "cohesive_energy_eV_per_atom": 4.71, "band_gap_eV": 0.0, "states_at_fermi_level_per_eV_per_atom": 0.62, "unenhanced_sommerfeld_coefficient_mJ_per_K2_per_mol_of_atoms": 1.45, "density_g_per_cm3": 9.23, "volume_Å3_per_atom": 10.6, "magnetic_order": "ferromagnetic", "kind_of_order_is_decided_in_this_method": true, "net_moment_μB_per_formula_unit": 6.04, "dimensions_of_bonding": 3, "is_polar": false, "nearest_neighbours_Å": {"Co–Co": 2.44, "Ni–Ni": 2.44}, "neighbours": {"Co1": "8 Co at 2.44 to 2.49 Å and 4 Ni (2 at 2.45, 1 at 2.47 and 1 at 2.49 Å) [anticuboctahedron]", "Co2": "8 Co at 2.45 to 2.49 Å and 4 Ni (3 at 2.46 and 1 at 2.48 Å) [anticuboctahedron]", "Co3": "10 Co at 2.45 to 2.49 Å and 2 Ni at 2.47 and 2.49 Å [anticuboctahedron]", "Ni": "2 Ni at 2.44 Å and 10 Co at 2.45 to 2.49 Å [anticuboctahedron]"}, "lowest_mixture_of_other_formulas": [{"formula": "CoNi", "space_group": "Pmma", "share_of_atoms": 0.5, "formation_energy_eV_per_atom": -0.024, "structure_is_from": "our own calculations"}, {"formula": "Co", "share_of_atoms": 0.5}], "energy_above_that_mixture_meV_per_atom": 12}, "structure": {"cell": {"a": 4.282, "b": 3.986, "c": 4.966, "beta": 90.17}, "sites": [["Co", "2e", 0.0794, 0.25, 0.1249], ["Co", "2e", 0.5824, 0.25, 0.3758], ["Co", "2e", 0.5836, 0.25, 0.8744], ["Ni", "2e", 0.0811, 0.25, 0.6226]], "relaxed_in": "r²SCAN", "before_relaxation": {"source": "a calculated one from the Alexandria database", "space_group": "P2_1/m", "cell": {"a": 4.328, "b": 4.022, "c": 4.993, "beta": 90.03}, "sites": [["Co", "2e", 0.0813, 0.25, 0.1237], ["Co", "2e", 0.5827, 0.25, 0.3753], ["Co", "2e", 0.5849, 0.25, 0.8749], ["Ni", "2e", 0.0829, 0.25, 0.6239]]}}, "notes_on_the_results": {"notes": ["The crystal lies 21 meV per atom above another structure of this formula, one from the Materials Project in space group P6_3/mmc. That structure has a formation energy of −0.021 eV per atom and 10.6 Å³ per atom, and is listed with 8 atoms in its primitive cell. On its own mesh of k-points, that structure's gap is zero in r²SCAN."]}, "run_times": {"relaxation_and_ground_state": ["The learned potential PET-OMat, first guess at the structure, which DFT may not use (8 atoms): 8 s on 4 vCPUs (Intel Xeon).", "r²SCAN single point, 2 runs (8 atoms): 12 s (120 k-points, spin-polarised) and 16 s (480 k-points, light settings) on 4 vCPUs (AMD EPYC).", "r²SCAN single point, 31 runs (spin-polarised): from 10 s (8 atoms, 504 k-points, light settings) to 29 s (16 atoms, 250 k-points, light settings) on 16 vCPUs (AMD EPYC), summing to 9.1 min.", "r²SCAN relaxation, 6 runs (spin-polarised): from 20 s (8 atoms, 420 k-points, 6 steps) to 67 s (8 atoms, 420 k-points, 10 steps) on 16 vCPUs (AMD EPYC), summing to 3.6 min.", "r²SCAN single point, 13 runs (spin-polarised, light settings): from 28 s (16 atoms, 240 k-points) to 3.5 min (8 atoms, 480 k-points) on 16 vCPUs, summing to 25 min.", "r²SCAN single point with band energies, 2 runs (8 atoms, 1,008 k-points, bands at 343 k-points, spin-polarised): 29 s each on 16 vCPUs (AMD EPYC).", "Together these used 10 vCPU-hours."]}}